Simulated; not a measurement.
{"formula": "C7H8BNO2", "space_group": "P2_12_12_1", "property": "Bader charges", "method": {"name": "r²SCAN+rVV10, with Bader's analysis of the density", "program": "our DFT code", "known_error": "In our tests on over 100 crystals, our DFT code's and VASP's mean charges of an element differed by 0.01 e in the median, and by about 0.3 e at most, in perchlorates, where our DFT code's match a calculation with all the electrons."}, "notes": ["Sites are numbered by element in the order of the structure's list, and are given only where an element's atoms differ by 0.05 e or more.", "A Bader charge is not an oxidation state: in a salt it's usually smaller, and in an alloy it also counts how the atoms share the space.", "Our own script averages the atoms' charges, and gives any maximum of the density on a bond between two like atoms of a non-metal or metalloid to those atoms.", "The remaining notes are on the crystal's structure and ground state.", "The gap in r²SCAN+rVV10 is typically 20 to 30% too narrow, by our tests."], "values": {"mean_charges_e": {"C": 0.2, "H": 0.07, "B": 2.29, "O": -1.34, "N": -1.5}, "charges_of_unlike_sites_e": {"C1": -0.47, "C2": -0.05, "C3": 0.45, "C4": 0.5, "C5": 0.46, "C6": -0.02, "C7": 0.49, "H1": 0.09, "H2": 0.02, "H3": 0.1, "H4": 0.15, "H5": 0.0, "H6": 0.04, "H7": 0.01, "H8": 0.12}, "mean_basin_volumes_Å3": {"C": 10.0, "H": 6.2, "B": 1.5, "O": 14.3, "N": 11.9}}, "structure": {"cell": {"a": 7.558, "b": 7.991, "c": 11.138}, "sites": [["C", "4a", 0.0155, 0.1005, 0.4554], ["C", "4a", 0.0762, 0.9396, 0.4826], ["C", "4a", 0.104, 0.2314, 0.5111], ["C", "4a", 0.1858, 0.5446, 0.7606], ["C", "4a", 0.2077, 0.9463, 0.1159], ["C", "4a", 0.2127, 0.9153, 0.5645], ["C", "4a", 0.2444, 0.6084, 0.3281], ["H", "4a", 0.0141, 0.8329, 0.4398], ["H", "4a", 0.0426, 0.5598, 0.7696], ["H", "4a", 0.0683, 0.3614, 0.4983], ["H", "4a", 0.1016, 0.9571, 0.181], ["H", "4a", 0.1549, 0.2921, 0.8308], ["H", "4a", 0.2034, 0.5821, 0.4202], ["H", "4a", 0.2511, 0.6601, 0.7908], ["H", "4a", 0.2557, 0.7906, 0.5892], ["B", "4a", 0.148, 0.627, 0.1361], ["O", "4a", 0.096, 0.661, 0.2585], ["O", "4a", 0.2312, 0.5137, 0.6383], ["N", "4a", 0.2399, 0.2092, 0.5871]], "relaxed_in": "r²SCAN+rVV10", "starting_structure": "a measured one from the Crystallography Open Database"}, "ground_state": {"method": "r²SCAN+rVV10", "program": "our DFT code", "energy_above_hull_meV_per_atom": 246, "magnetic_order": "none"}, "notes_on_the_results": {"notes": ["The basins leave out 4% of the cell, where the density is under 0.001 electrons per bohr³."]}, "run_times": {"this_property": ["Our DFT code, r²SCAN+rVV10 single point with Bader charges (76 atoms, 72 k-points): 71 s on 16 vCPUs (AMD EPYC)."]}}